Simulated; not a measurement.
{"material": "amorphous Mg₀.₅Zn₀.₅O₀.₇₃N₀.₁₈ on 4H-SiC", "family": "amorphous insulators on GaN and silicon carbide", "design": {"channel": "4H-SiC", "host": "Mg", "guest": "Zn", "share": 0.5, "nitrogen": 0.2}, "what": "one periodic stack of amorphous Mg₀.₅Zn₀.₅O₀.₇₃N₀.₁₈ and 4H-SiC(0001), with two interfaces", "formula": "Mg34Zn34C120H24N14O59Si120", "method": "Quenched from the melt with the learned potential PET-MAD, and partly relaxed in r²SCAN with the channel's inner planes held. The barriers use this stack's line-up, HSE06 edges for the channel, and dielectric-dependent PBE0 edges for the vibrating glass. The channel is two mirrored halves, whose backs are capped with hydrogen and face each other across a gap.", "check_against_measurements": {"summary": "Barriers for holes were compared with 18 photoemission values from three groups, mostly of simple oxides on GaN. A change of insulator within one group's values was 0.63 eV off, against 1.03 eV for predicting no change, but among the metal oxides alone it was hardly better than predicting no change. Barriers for electrons failed the same check (1.6 eV off, no better than no change), and oxynitrides, the interface's own dipole and the other properties are unchecked.", "properties": {"barrier for holes": {"bar": "missed, with an error in a change of 0.63 eV, where 0.5 was allowed and predicting no change gives 1.03", "least_change_taken_as_resolved": "0.65 eV"}}, "failed": {"barrier for electrons": "an error in a change of 1.63 eV, against a bar of 0.50 and 1.60 for predicting no change"}}, "known_limit": "Against 12 measured cases on GaN and SiC, ten of this method's conduction edges were within about 0.8 eV, as often high as low. MgO's was about 3 eV too low, and that of an oxide of Al and Ti 1.5 eV too high. So a change in the barrier for electrons between insulators was no better than predicting none.", "caveats": ["By our own rule, a cell is partly crystallised if its cations' strongest Bragg peak is over half a perfect crystal's. Glassy ones have 0.15 to 0.4 of it, and some lie between.", "The hybrid's gaps of these glasses can miss those of real films by about 2 eV either way. Silica's is 9.9 eV against a measured 8.9 (Afanas'ev and Stesmans, 2000), and MgO's barriers on GaN are 2.3 eV for holes and 0.1 for electrons, against a measured 1.2 and 2.8 (Supardan and colleagues, 2019)."], "quench_ps": 14.1, "partly_crystallised": false, "strongest_bragg_peak_of_the_cations": 0.205, "barriers_ev": {"electrons": null, "holes": null}, "r2scan_gap_at_one_k_point_ev": 0.009, "largest_force_left_ev_angstrom": 0.155, "structure_from_learned_potential": {"lattice_angstrom": [[9.228, 5.328, 0.0], [-9.228, 5.328, 0.0], [0.0, 0.0, 47.932]], "sites_fractional": [["Si", 0.0004, 0.5059, 0.5716], ["Si", 0.168, 0.8401, 0.572], ["Si", 0.0011, 0.0025, 0.5718], ["Si", 0.1691, 0.3401, 0.5747], ["Si", 0.3339, 0.6686, 0.5736], ["Si", 0.3342, 0.1713, 0.5718], ["Si", 0.5007, 0.5038, 0.5722], ["Si", 0.6715, 0.8365, 0.5706], ["Si", 0.5059, 0.0004, 0.5706], ["Si", 0.6667, 0.3331, 0.5744], ["Si", 0.8343, 0.6679, 0.5715], ["Si", 0.8358, 0.169, 0.5712], ["C", 0.1686, 0.671, 0.5589], ["C", 0.3384, 0.0055, 0.5588], ["C", 0.1675, 0.1708, 0.5595], ["C", 0.3341, 0.5028, 0.5594], ["C", 0.5017, 0.8325, 0.5585], ["C", 0.5015, 0.3363, 0.5594], ["C", 0.668, 0.6682, 0.5585], ["C", 0.8362, 0.0032, 0.5581], ["C", 0.6693, 0.1693, 0.5585], ["C", 0.8317, 0.5002, 0.559], ["C", 0.9994, 0.8358, 0.5582], ["C", 0.0022, 0.3378, 0.5593], ["Si", 0.1671, 0.6672, 0.5196], ["Si", 0.3342, 0.0011, 0.5194], ["Si", 0.1669, 0.1678, 0.5198], ["Si", 0.3329, 0.5002, 0.5199], ["Si", 0.4997, 0.8325, 0.5192], ["Si", 0.5004, 0.3337, 0.5198], ["Si", 0.6666, 0.6666, 0.5192], ["Si", 0.8339, 0.0006, 0.519], ["Si", 0.6671, 0.1677, 0.5193], ["Si", 0.8327, 0.4996, 0.5196], ["Si", 0.9998, 0.8336, 0.5192], ["Si", 0.0008, 0.3343, 0.5197], ["C", 0.1667, 0.5, 0.5062], ["C", 0.3333, 0.8333, 0.5062], ["C", 0.1667, 1.0, 0.5062], ["C", 0.3333, 0.3333, 0.5062], ["C", 0.5, 0.6667, 0.5062], ["C", 0.5, 0.1667, 0.5062], ["C", 0.6667, 0.5, 0.5062], ["C", 0.8333, 0.8333, 0.5062], ["C", 0.6667, 1.0, 0.5062], ["C", 0.8333, 0.3333, 0.5062], ["C", 0.0, 0.6667, 0.5062], ["C", 0.0, 0.1667, 0.5062], ["Si", 0.1667, 0.5, 0.4667], ["Si", 0.3333, 0.8333, 0.4667], ["Si", 0.1667, 1.0, 0.4667], ["Si", 0.3333, 0.3333, 0.4667], ["Si", 0.5, 0.6667, 0.4667], ["Si", 0.5, 0.1667, 0.4667], ["Si", 0.6667, 0.5, 0.4667], ["Si", 0.8333, 0.8333, 0.4667], ["Si", 0.6667, 1.0, 0.4667], ["Si", 0.8333, 0.3333, 0.4667], ["Si", 0.0, 0.6667, 0.4667], ["Si", 0.0, 0.1667, 0.4667], ["C", 0.1667, 0.6667, 0.4535], ["C", 0.3333, 0.0, 0.4535], ["C", 0.1667, 0.1667, 0.4535], ["C", 0.3333, 0.5, 0.4535], ["C", 0.5, 0.8333, 0.4535], ["C", 0.5, 0.3333, 0.4535], ["C", 0.6667, 0.6667, 0.4535], ["C", 0.8333, 0.0, 0.4535], ["C", 0.6667, 0.1667, 0.4535], ["C", 0.8333, 0.5, 0.4535], ["C", 0.0, 0.8333, 0.4535], ["C", 0.0, 0.3333, 0.4535], ["Si", 0.1667, 0.6667, 0.4141], ["Si", 0.3333, 0.0, 0.4141], ["Si", 0.1667, 0.1667, 0.4141], ["Si", 0.3333, 0.5, 0.4141], ["Si", 0.5, 0.8333, 0.4141], ["Si", 0.5, 0.3333, 0.4141], ["Si", 0.6667, 0.6667, 0.4141], ["Si", 0.8333, 0.0, 0.4141], ["Si", 0.6667, 0.1667, 0.4141], ["Si", 0.8333, 0.5, 0.4141], ["Si", 0.0, 0.8333, 0.4141], ["Si", 0.0, 0.3333, 0.4141], ["C", 1.0, 0.5, 0.4011], ["C", 0.1667, 0.8333, 0.4011], ["C", 0.0, 0.0, 0.4011], ["C", 0.1667, 0.3333, 0.4011], ["C", 0.3333, 0.6667, 0.4011], ["C", 0.3333, 0.1667, 0.4011], ["C", 0.5, 0.5, 0.4011], ["C", 0.6667, 0.8333, 0.4011], ["C", 0.5, 1.0, 0.4011], ["C", 0.6667, 0.3333, 0.4011], ["C", 0.8333, 0.6667, 0.4011], ["C", 0.8333, 0.1667, 0.4011], ["Si", 1.0, 0.5, 0.3616], ["Si", 0.1667, 0.8333, 0.3616], ["Si", 0.0, 0.0, 0.3616], ["Si", 0.1667, 0.3333, 0.3616], ["Si", 0.3333, 0.6667, 0.3616], ["Si", 0.3333, 0.1667, 0.3616], ["Si", 0.5, 0.5, 0.3616], ["Si", 0.6667, 0.8333, 0.3616], ["Si", 0.5, 1.0, 0.3616], ["Si", 0.6667, 0.3333, 0.3616], ["Si", 0.8333, 0.6667, 0.3616], ["Si", 0.8333, 0.1667, 0.3616], ["C", 0.1667, 0.6667, 0.3485], ["C", 0.3333, 0.0, 0.3485], ["C", 0.1667, 0.1667, 0.3485], ["C", 0.3333, 0.5, 0.3485], ["C", 0.5, 0.8333, 0.3485], ["C", 0.5, 0.3333, 0.3485], ["C", 0.6667, 0.6667, 0.3485], ["C", 0.8333, 0.0, 0.3485], ["C", 0.6667, 0.1667, 0.3485], ["C", 0.8333, 0.5, 0.3485], ["C", 0.0, 0.8333, 0.3485], ["C", 0.0, 0.3333, 0.3485], ["H", 0.1667, 0.6667, 0.3261], ["H", 0.3333, 0.0, 0.3261], ["H", 0.1667, 0.1667, 0.3261], ["H", 0.3333, 0.5, 0.3261], ["H", 0.5, 0.8333, 0.3261], ["H", 0.5, 0.3333, 0.3261], ["H", 0.6667, 0.6667, 0.3261], ["H", 0.8333, 0.0, 0.3261], ["H", 0.6667, 0.1667, 0.3261], ["H", 0.8333, 0.5, 0.3261], ["H", 0.0, 0.8333, 0.3261], ["H", 0.0, 0.3333, 0.3261], ["Si", 0.9985, 0.5044, 0.0018], ["Si", 0.1638, 0.8355, 0.9996], ["Si", 0.9993, 0.0038, 0.9992], ["Si", 0.1662, 0.338, 0.0002], ["Si", 0.3316, 0.6689, 0.9993], ["Si", 0.3311, 0.1715, 0.9978], ["Si", 0.4996, 0.5009, 0.999], ["Si", 0.6675, 0.8398, 0.9999], ["Si", 0.5007, 0.0033, 0.9992], ["Si", 0.6643, 0.3341, 0.0009], ["Si", 0.8298, 0.6671, 0.9988], ["Si", 0.8355, 0.1738, 0.999], ["C", 0.1672, 0.6713, 0.0138], ["C", 0.3323, 0.0038, 0.012], ["C", 0.1657, 0.1695, 0.0128], ["C", 0.3343, 0.5038, 0.0129], ["C", 0.4985, 0.8353, 0.0131], ["C", 0.4967, 0.3342, 0.0133], ["C", 0.6658, 0.6697, 0.0126], ["C", 0.8344, 0.0048, 0.0131], ["C", 0.666, 0.1678, 0.0135], ["C", 0.8309, 0.5034, 0.0138], ["C", 0.9968, 0.8344, 0.0125], ["C", 0.0004, 0.3376, 0.0139], ["Si", 0.1673, 0.6678, 0.0526], ["Si", 0.3334, 0.0011, 0.0517], ["Si", 0.1667, 0.1671, 0.052], ["Si", 0.3338, 0.5008, 0.0521], ["Si", 0.4996, 0.8336, 0.0522], ["Si", 0.4988, 0.3331, 0.0522], ["Si", 0.6666, 0.667, 0.052], ["Si", 0.8337, 0.001, 0.0521], ["Si", 0.6665, 0.1664, 0.0523], ["Si", 0.8328, 0.5009, 0.0526], ["Si", 0.9991, 0.8332, 0.052], ["Si", 0.9999, 0.3335, 0.0526], ["C", 0.1667, 0.5, 0.0655], ["C", 0.3333, 0.8333, 0.0655], ["C", 0.1667, 1.0, 0.0655], ["C", 0.3333, 0.3333, 0.0655], ["C", 0.5, 0.6667, 0.0655], ["C", 0.5, 0.1667, 0.0655], ["C", 0.6667, 0.5, 0.0655], ["C", 0.8333, 0.8333, 0.0655], ["C", 0.6667, 1.0, 0.0655], ["C", 0.8333, 0.3333, 0.0655], ["C", 0.0, 0.6667, 0.0655], ["C", 0.0, 0.1667, 0.0655], ["Si", 0.1667, 0.5, 0.1051], ["Si", 0.3333, 0.8333, 0.1051], ["Si", 0.1667, 1.0, 0.1051], ["Si", 0.3333, 0.3333, 0.1051], ["Si", 0.5, 0.6667, 0.1051], ["Si", 0.5, 0.1667, 0.1051], ["Si", 0.6667, 0.5, 0.1051], ["Si", 0.8333, 0.8333, 0.1051], ["Si", 0.6667, 1.0, 0.1051], ["Si", 0.8333, 0.3333, 0.1051], ["Si", 0.0, 0.6667, 0.1051], ["Si", 0.0, 0.1667, 0.1051], ["C", 0.1667, 0.6667, 0.1182], ["C", 0.3333, 0.0, 0.1182], ["C", 0.1667, 0.1667, 0.1182], ["C", 0.3333, 0.5, 0.1182], ["C", 0.5, 0.8333, 0.1182], ["C", 0.5, 0.3333, 0.1182], ["C", 0.6667, 0.6667, 0.1182], ["C", 0.8333, 0.0, 0.1182], ["C", 0.6667, 0.1667, 0.1182], ["C", 0.8333, 0.5, 0.1182], ["C", 0.0, 0.8333, 0.1182], ["C", 0.0, 0.3333, 0.1182], ["Si", 0.1667, 0.6667, 0.1576], ["Si", 0.3333, 0.0, 0.1576], ["Si", 0.1667, 0.1667, 0.1576], ["Si", 0.3333, 0.5, 0.1576], ["Si", 0.5, 0.8333, 0.1576], ["Si", 0.5, 0.3333, 0.1576], ["Si", 0.6667, 0.6667, 0.1576], ["Si", 0.8333, 0.0, 0.1576], ["Si", 0.6667, 0.1667, 0.1576], ["Si", 0.8333, 0.5, 0.1576], ["Si", 0.0, 0.8333, 0.1576], ["Si", 0.0, 0.3333, 0.1576], ["C", 1.0, 0.5, 0.1706], ["C", 0.1667, 0.8333, 0.1706], ["C", 0.0, 0.0, 0.1706], ["C", 0.1667, 0.3333, 0.1706], ["C", 0.3333, 0.6667, 0.1706], ["C", 0.3333, 0.1667, 0.1706], ["C", 0.5, 0.5, 0.1706], ["C", 0.6667, 0.8333, 0.1706], ["C", 0.5, 1.0, 0.1706], ["C", 0.6667, 0.3333, 0.1706], ["C", 0.8333, 0.6667, 0.1706], ["C", 0.8333, 0.1667, 0.1706], ["Si", 1.0, 0.5, 0.2101], ["Si", 0.1667, 0.8333, 0.2101], ["Si", 0.0, 0.0, 0.2101], ["Si", 0.1667, 0.3333, 0.2101], ["Si", 0.3333, 0.6667, 0.2101], ["Si", 0.3333, 0.1667, 0.2101], ["Si", 0.5, 0.5, 0.2101], ["Si", 0.6667, 0.8333, 0.2101], ["Si", 0.5, 1.0, 0.2101], ["Si", 0.6667, 0.3333, 0.2101], ["Si", 0.8333, 0.6667, 0.2101], ["Si", 0.8333, 0.1667, 0.2101], ["C", 0.1667, 0.6667, 0.2233], ["C", 0.3333, 0.0, 0.2233], ["C", 0.1667, 0.1667, 0.2233], ["C", 0.3333, 0.5, 0.2233], ["C", 0.5, 0.8333, 0.2233], ["C", 0.5, 0.3333, 0.2233], ["C", 0.6667, 0.6667, 0.2233], ["C", 0.8333, 0.0, 0.2233], ["C", 0.6667, 0.1667, 0.2233], ["C", 0.8333, 0.5, 0.2233], ["C", 0.0, 0.8333, 0.2233], ["C", 0.0, 0.3333, 0.2233], ["H", 0.1667, 0.6667, 0.2456], ["H", 0.3333, 0.0, 0.2456], ["H", 0.1667, 0.1667, 0.2456], ["H", 0.3333, 0.5, 0.2456], ["H", 0.5, 0.8333, 0.2456], ["H", 0.5, 0.3333, 0.2456], ["H", 0.6667, 0.6667, 0.2456], ["H", 0.8333, 0.0, 0.2456], ["H", 0.6667, 0.1667, 0.2456], ["H", 0.8333, 0.5, 0.2456], ["H", 0.0, 0.8333, 0.2456], ["H", 0.0, 0.3333, 0.2456], ["N", 0.4465, 0.0245, 0.7558], ["O", 0.1663, 0.3456, 0.9665], ["Zn", 0.4757, 0.871, 0.7398], ["N", 0.5952, 0.707, 0.9056], ["Mg", 0.4962, 0.3446, 0.6264], ["O", 0.4579, 0.8664, 0.6981], ["O", 0.3014, 0.6471, 0.8164], ["Mg", 0.292, 0.8699, 0.6792], ["Zn", 0.6643, 0.703, 0.7643], ["O", 0.7343, 0.9831, 0.8139], ["O", 0.6701, 0.8485, 0.966], ["O", 0.5521, 0.2551, 0.867], ["Mg", 0.9155, 0.6852, 0.7293], ["O", 0.0737, 0.2028, 0.9079], ["O", 0.8955, 0.8702, 0.655], ["Mg", 0.2539, 0.3326, 0.682], ["Mg", 0.3631, 0.2567, 0.8705], ["Zn", 0.6651, 0.6612, 0.628], ["Zn", 0.8142, 0.3823, 0.6956], ["Zn", 0.3033, 0.8098, 0.8397], ["Zn", 0.1749, 0.6963, 0.6228], ["Mg", 0.5347, 0.8305, 0.8168], ["Mg", 0.7338, 0.0434, 0.8611], ["O", 0.9047, 0.3858, 0.6581], ["Zn", 0.9969, 0.8372, 0.9459], ["Zn", 0.9767, 0.2977, 0.894], ["Mg", 0.5087, 0.3361, 0.9433], ["O", 0.5046, 0.5074, 0.6065], ["Mg", 0.0712, 0.555, 0.6752], ["Mg", 0.6406, 0.6806, 0.9457], ["Zn", 0.6099, 0.195, 0.7386], ["Mg", 0.7732, 0.4523, 0.7849], ["Zn", 0.0814, 0.5303, 0.8082], ["O", 0.5009, 0.9939, 0.9652], ["O", 0.7665, 0.5897, 0.8627], ["Zn", 0.8735, 0.934, 0.8253], ["O", 0.5091, 0.5019, 0.9652], ["Zn", 0.1331, 0.6512, 0.7485], ["O", 0.9866, 0.8506, 0.9062], ["Zn", 0.839, 0.9713, 0.7293], ["Mg", 0.4077, 0.1586, 0.6829], ["Zn", 0.3025, 0.5235, 0.8507], ["N", 0.7467, 0.2513, 0.7704], ["Mg", 0.8382, 0.4574, 0.9442], ["Zn", 0.9857, 0.8561, 0.778], ["Mg", 0.6833, 0.0212, 0.9462], ["O", 0.3698, 0.3948, 0.8422], ["N", 0.1689, 0.856, 0.6066], ["N", 0.9868, 0.5221, 0.7178], ["Zn", 0.589, 0.4333, 0.687], ["Mg", 0.9445, 0.681, 0.8403], ["Zn", 0.0884, 0.1935, 0.7428], ["Mg", 0.3543, 0.0106, 0.6206], ["Mg", 0.1492, 0.1872, 0.9444], ["O", 0.3653, 0.0167, 0.8191], ["Mg", 0.157, 0.1687, 0.6267], ["N", 0.2429, 0.5167, 0.6759], ["N", 0.3334, 0.6726, 0.6096], ["O", 0.3317, 0.174, 0.6072], ["O", 0.8818, 0.8337, 0.7112], ["O", 0.8258, 0.6676, 0.9638], ["O", 0.9677, 0.037, 0.7665], ["O", 0.8537, 0.9544, 0.8658], ["Zn", 0.5102, 0.8114, 0.6267], ["Mg", 0.3256, 0.8394, 0.9475], ["Zn", 0.1693, 0.8674, 0.8905], ["O", 0.01, 0.0072, 0.9652], ["N", 0.922, 0.1851, 0.7205], ["O", 0.7489, 0.0771, 0.6574], ["O", 0.3026, 0.8077, 0.9078], ["N", 0.6109, 0.2602, 0.7009], ["Mg", 0.7855, 0.0713, 0.7765], ["O", 0.6822, 0.8397, 0.605], ["Mg", 0.9841, 0.3394, 0.6241], ["O", 0.0389, 0.4789, 0.9135], ["O", 0.5836, 0.741, 0.6569], ["Zn", 0.6249, 0.4691, 0.8891], ["Zn", 0.2736, 0.9732, 0.7374], ["O", 0.4063, 0.315, 0.6635], ["Mg", 0.5212, 0.1466, 0.7914], ["O", 0.4225, 0.3656, 0.9058], ["N", 0.9951, 0.861, 0.8177], ["O", 0.4436, 0.0405, 0.6568], ["Zn", 0.9057, 0.3373, 0.7443], ["Mg", 0.7821, 0.7648, 0.8841], ["Mg", 0.0396, 0.9677, 0.6846], ["O", 0.088, 0.1589, 0.6664], ["O", 0.6017, 0.3427, 0.8094], ["N", 0.6594, 0.3225, 0.6101], ["O", 0.836, 0.1789, 0.9658], ["O", 0.8329, 0.6675, 0.606], ["O", 0.997, 0.5118, 0.6063], ["Mg", 0.1437, 0.4934, 0.9477], ["Mg", 0.7398, 0.7332, 0.6803], ["O", 0.1603, 0.8359, 0.9655], ["Zn", 0.8304, 0.9827, 0.6326], ["O", 0.9992, 0.0026, 0.6064], ["O", 0.3279, 0.1864, 0.9638], ["Zn", 0.8133, 0.4836, 0.6308], ["O", 0.5613, 0.5825, 0.7069], ["Mg", 0.7377, 0.3796, 0.8441], ["O", 0.6887, 0.3864, 0.9168], ["Zn", 0.1828, 0.9903, 0.8298], ["Zn", 0.4827, 0.4292, 0.8093], ["O", 0.1252, 0.7227, 0.8599], ["O", 0.2311, 0.0007, 0.6991], ["O", 0.8061, 0.6414, 0.765], ["O", 0.1159, 0.7377, 0.6597], ["O", 0.2567, 0.3411, 0.7251], ["O", 0.2129, 0.0526, 0.8697], ["Zn", 0.4171, 0.5399, 0.8975], ["O", 0.6548, 0.038, 0.9067], ["Mg", 0.6704, 0.1536, 0.6271], ["O", 0.3162, 0.6665, 0.9652], ["O", 0.664, 0.3391, 0.9677], ["O", 0.3199, 0.6597, 0.7392], ["Zn", 0.6736, 0.2217, 0.898], ["O", 0.8224, 0.2595, 0.867], ["O", 0.1031, 0.4737, 0.7716], ["O", 0.9982, 0.5105, 0.9684], ["Zn", 0.4494, 0.4808, 0.7391], ["Mg", 0.5032, 0.8414, 0.8949], ["Zn", 0.2811, 0.508, 0.6346], ["Mg", 0.4474, 0.6784, 0.6883], ["N", 0.4809, 0.5417, 0.7782], ["O", 0.515, 0.9949, 0.6051], ["Mg", 0.995, 0.8219, 0.6273], ["Mg", 0.034, 0.0375, 0.8864], ["Zn", 0.4869, 0.0709, 0.8529], ["Zn", 0.9255, 0.1871, 0.6803], ["Zn", 0.1829, 0.6096, 0.887], ["O", 0.8351, 0.165, 0.6055], ["O", 0.906, 0.5098, 0.8185], ["O", 0.0966, 0.8091, 0.7511], ["N", 0.5047, 0.9011, 0.854], ["Mg", 0.1779, 0.478, 0.7182], ["N", 0.1635, 0.3411, 0.6104], ["Mg", 0.598, 0.0534, 0.683], ["O", 0.6623, 0.8799, 0.7539], ["O", 0.7231, 0.5573, 0.6585], ["Zn", 0.3164, 0.5664, 0.7766]]}, "structure_after_r2scan": {"lattice_angstrom": [[9.228, 5.328, 0.0], [-9.228, 5.328, 0.0], [0.0, 0.0, 47.932]], "sites_fractional": [["Si", 0.9987, 0.5003, 0.5714], ["Si", 0.1683, 0.8352, 0.572], ["Si", 0.0004, 0.9985, 0.5714], ["Si", 0.1695, 0.3357, 0.5741], ["Si", 0.3338, 0.6648, 0.5734], ["Si", 0.3348, 0.1671, 0.5717], ["Si", 0.5003, 0.4987, 0.5719], ["Si", 0.6704, 0.8323, 0.5705], ["Si", 0.5064, 0.9967, 0.5706], ["Si", 0.6654, 0.3267, 0.5739], ["Si", 0.8326, 0.6626, 0.5706], ["Si", 0.8356, 0.1644, 0.5708], ["C", 0.1674, 0.666, 0.559], ["C", 0.3379, 0.0011, 0.5589], ["C", 0.1675, 0.1665, 0.5593], ["C", 0.3343, 0.4992, 0.5592], ["C", 0.501, 0.8289, 0.5584], ["C", 0.501, 0.3321, 0.5591], ["C", 0.6669, 0.6643, 0.5583], ["C", 0.8354, 0.9989, 0.558], ["C", 0.6691, 0.1648, 0.5582], ["C", 0.8311, 0.4957, 0.5587], ["C", 0.9993, 0.8318, 0.5583], ["C", 0.0021, 0.3339, 0.5591], ["Si", 0.167, 0.6665, 0.5195], ["Si", 0.3344, 0.0005, 0.5194], ["Si", 0.1669, 0.1672, 0.5196], ["Si", 0.3331, 0.4999, 0.5197], ["Si", 0.4997, 0.832, 0.5192], ["Si", 0.5004, 0.3331, 0.5196], ["Si", 0.6664, 0.666, 0.5191], ["Si", 0.8338, 0.9998, 0.5189], ["Si", 0.6671, 0.1669, 0.5192], ["Si", 0.8325, 0.4987, 0.5194], ["Si", 1.0, 0.833, 0.5191], ["Si", 0.0007, 0.3337, 0.5196], ["C", 0.1667, 0.5, 0.5062], ["C", 0.3333, 0.8333, 0.5062], ["C", 0.1667, 1.0, 0.5062], ["C", 0.3333, 0.3333, 0.5062], ["C", 0.5, 0.6667, 0.5062], ["C", 0.5, 0.1667, 0.5062], ["C", 0.6667, 0.5, 0.5062], ["C", 0.8333, 0.8333, 0.5062], ["C", 0.6667, 1.0, 0.5062], ["C", 0.8333, 0.3333, 0.5062], ["C", 0.0, 0.6667, 0.5062], ["C", 0.0, 0.1667, 0.5062], ["Si", 0.1667, 0.5, 0.4667], ["Si", 0.3333, 0.8333, 0.4667], ["Si", 0.1667, 1.0, 0.4667], ["Si", 0.3333, 0.3333, 0.4667], ["Si", 0.5, 0.6667, 0.4667], ["Si", 0.5, 0.1667, 0.4667], ["Si", 0.6667, 0.5, 0.4667], ["Si", 0.8333, 0.8333, 0.4667], ["Si", 0.6667, 1.0, 0.4667], ["Si", 0.8333, 0.3333, 0.4667], ["Si", 0.0, 0.6667, 0.4667], ["Si", 0.0, 0.1667, 0.4667], ["C", 0.1667, 0.6667, 0.4535], ["C", 0.3333, 0.0, 0.4535], ["C", 0.1667, 0.1667, 0.4535], ["C", 0.3333, 0.5, 0.4535], ["C", 0.5, 0.8333, 0.4535], ["C", 0.5, 0.3333, 0.4535], ["C", 0.6667, 0.6667, 0.4535], ["C", 0.8333, 0.0, 0.4535], ["C", 0.6667, 0.1667, 0.4535], ["C", 0.8333, 0.5, 0.4535], ["C", 0.0, 0.8333, 0.4535], ["C", 0.0, 0.3333, 0.4535], ["Si", 0.1667, 0.6667, 0.4141], ["Si", 0.3333, 0.0, 0.4141], ["Si", 0.1667, 0.1667, 0.4141], ["Si", 0.3333, 0.5, 0.4141], ["Si", 0.5, 0.8333, 0.4141], ["Si", 0.5, 0.3333, 0.4141], ["Si", 0.6667, 0.6667, 0.4141], ["Si", 0.8333, 0.0, 0.4141], ["Si", 0.6667, 0.1667, 0.4141], ["Si", 0.8333, 0.5, 0.4141], ["Si", 0.0, 0.8333, 0.4141], ["Si", 0.0, 0.3333, 0.4141], ["C", 1.0, 0.5, 0.4011], ["C", 0.1667, 0.8333, 0.4011], ["C", 0.0, 0.0, 0.4011], ["C", 0.1667, 0.3333, 0.4011], ["C", 0.3333, 0.6667, 0.4011], ["C", 0.3333, 0.1667, 0.4011], ["C", 0.5, 0.5, 0.4011], ["C", 0.6667, 0.8333, 0.4011], ["C", 0.5, 1.0, 0.4011], ["C", 0.6667, 0.3333, 0.4011], ["C", 0.8333, 0.6667, 0.4011], ["C", 0.8333, 0.1667, 0.4011], ["Si", 1.0, 0.5, 0.3616], ["Si", 0.1667, 0.8333, 0.3616], ["Si", 0.0, 0.0, 0.3616], ["Si", 0.1667, 0.3333, 0.3616], ["Si", 0.3333, 0.6667, 0.3616], ["Si", 0.3333, 0.1667, 0.3616], ["Si", 0.5, 0.5, 0.3616], ["Si", 0.6667, 0.8333, 0.3616], ["Si", 0.5, 1.0, 0.3616], ["Si", 0.6667, 0.3333, 0.3616], ["Si", 0.8333, 0.6667, 0.3616], ["Si", 0.8333, 0.1667, 0.3616], ["C", 0.1667, 0.6667, 0.3485], ["C", 0.3333, 0.0, 0.3485], ["C", 0.1667, 0.1667, 0.3485], ["C", 0.3333, 0.5, 0.3485], ["C", 0.5, 0.8333, 0.3485], ["C", 0.5, 0.3333, 0.3485], ["C", 0.6667, 0.6667, 0.3485], ["C", 0.8333, 0.0, 0.3485], ["C", 0.6667, 0.1667, 0.3485], ["C", 0.8333, 0.5, 0.3485], ["C", 0.0, 0.8333, 0.3485], ["C", 0.0, 0.3333, 0.3485], ["H", 0.1667, 0.6667, 0.3261], ["H", 0.3333, 0.0, 0.3261], ["H", 0.1667, 0.1667, 0.3261], ["H", 0.3333, 0.5, 0.3261], ["H", 0.5, 0.8333, 0.3261], ["H", 0.5, 0.3333, 0.3261], ["H", 0.6667, 0.6667, 0.3261], ["H", 0.8333, 0.0, 0.3261], ["H", 0.6667, 0.1667, 0.3261], ["H", 0.8333, 0.5, 0.3261], ["H", 0.0, 0.8333, 0.3261], ["H", 0.0, 0.3333, 0.3261], ["Si", 0.9987, 0.5037, 0.0009], ["Si", 0.1644, 0.834, 0.9995], ["Si", 0.9996, 0.0008, 0.9987], ["Si", 0.1656, 0.3345, 0.9997], ["Si", 0.332, 0.6664, 0.9996], ["Si", 0.3316, 0.1685, 0.998], ["Si", 0.499, 0.4975, 0.9989], ["Si", 0.6657, 0.8352, 0.9999], ["Si", 0.4997, 0.0011, 0.9991], ["Si", 0.6651, 0.334, 0.0014], ["Si", 0.8295, 0.6668, 0.9991], ["Si", 0.8338, 0.1725, 0.9988], ["C", 0.1663, 0.6686, 0.0135], ["C", 0.3319, 0.0011, 0.0121], ["C", 0.1646, 0.1665, 0.0126], ["C", 0.3328, 0.4998, 0.0126], ["C", 0.4978, 0.8331, 0.0131], ["C", 0.496, 0.3314, 0.0134], ["C", 0.6634, 0.6663, 0.0128], ["C", 0.8332, 0.0027, 0.0122], ["C", 0.6649, 0.1653, 0.0135], ["C", 0.8315, 0.5022, 0.0137], ["C", 0.9971, 0.8328, 0.0126], ["C", 0.9992, 0.335, 0.0133], ["Si", 0.1672, 0.6676, 0.0524], ["Si", 0.3337, 0.0009, 0.0518], ["Si", 0.1668, 0.1669, 0.0519], ["Si", 0.3339, 0.5004, 0.052], ["Si", 0.4998, 0.8335, 0.0522], ["Si", 0.4991, 0.3331, 0.0523], ["Si", 0.6663, 0.6667, 0.0521], ["Si", 0.834, 0.0012, 0.0519], ["Si", 0.6666, 0.1663, 0.0524], ["Si", 0.8335, 0.5012, 0.0525], ["Si", 0.9997, 0.8334, 0.052], ["Si", 1.0, 0.3335, 0.0523], ["C", 0.1667, 0.5, 0.0655], ["C", 0.3333, 0.8333, 0.0655], ["C", 0.1667, 1.0, 0.0655], ["C", 0.3333, 0.3333, 0.0655], ["C", 0.5, 0.6667, 0.0655], ["C", 0.5, 0.1667, 0.0655], ["C", 0.6667, 0.5, 0.0655], ["C", 0.8333, 0.8333, 0.0655], ["C", 0.6667, 1.0, 0.0655], ["C", 0.8333, 0.3333, 0.0655], ["C", 0.0, 0.6667, 0.0655], ["C", 0.0, 0.1667, 0.0655], ["Si", 0.1667, 0.5, 0.1051], ["Si", 0.3333, 0.8333, 0.1051], ["Si", 0.1667, 1.0, 0.1051], ["Si", 0.3333, 0.3333, 0.1051], ["Si", 0.5, 0.6667, 0.1051], ["Si", 0.5, 0.1667, 0.1051], ["Si", 0.6667, 0.5, 0.1051], ["Si", 0.8333, 0.8333, 0.1051], ["Si", 0.6667, 1.0, 0.1051], ["Si", 0.8333, 0.3333, 0.1051], ["Si", 0.0, 0.6667, 0.1051], ["Si", 0.0, 0.1667, 0.1051], ["C", 0.1667, 0.6667, 0.1182], ["C", 0.3333, 0.0, 0.1182], ["C", 0.1667, 0.1667, 0.1182], ["C", 0.3333, 0.5, 0.1182], ["C", 0.5, 0.8333, 0.1182], ["C", 0.5, 0.3333, 0.1182], ["C", 0.6667, 0.6667, 0.1182], ["C", 0.8333, 0.0, 0.1182], ["C", 0.6667, 0.1667, 0.1182], ["C", 0.8333, 0.5, 0.1182], ["C", 0.0, 0.8333, 0.1182], ["C", 0.0, 0.3333, 0.1182], ["Si", 0.1667, 0.6667, 0.1576], ["Si", 0.3333, 0.0, 0.1576], ["Si", 0.1667, 0.1667, 0.1576], ["Si", 0.3333, 0.5, 0.1576], ["Si", 0.5, 0.8333, 0.1576], ["Si", 0.5, 0.3333, 0.1576], ["Si", 0.6667, 0.6667, 0.1576], ["Si", 0.8333, 0.0, 0.1576], ["Si", 0.6667, 0.1667, 0.1576], ["Si", 0.8333, 0.5, 0.1576], ["Si", 0.0, 0.8333, 0.1576], ["Si", 0.0, 0.3333, 0.1576], ["C", 1.0, 0.5, 0.1706], ["C", 0.1667, 0.8333, 0.1706], ["C", 0.0, 0.0, 0.1706], ["C", 0.1667, 0.3333, 0.1706], ["C", 0.3333, 0.6667, 0.1706], ["C", 0.3333, 0.1667, 0.1706], ["C", 0.5, 0.5, 0.1706], ["C", 0.6667, 0.8333, 0.1706], ["C", 0.5, 1.0, 0.1706], ["C", 0.6667, 0.3333, 0.1706], ["C", 0.8333, 0.6667, 0.1706], ["C", 0.8333, 0.1667, 0.1706], ["Si", 1.0, 0.5, 0.2101], ["Si", 0.1667, 0.8333, 0.2101], ["Si", 0.0, 0.0, 0.2101], ["Si", 0.1667, 0.3333, 0.2101], ["Si", 0.3333, 0.6667, 0.2101], ["Si", 0.3333, 0.1667, 0.2101], ["Si", 0.5, 0.5, 0.2101], ["Si", 0.6667, 0.8333, 0.2101], ["Si", 0.5, 1.0, 0.2101], ["Si", 0.6667, 0.3333, 0.2101], ["Si", 0.8333, 0.6667, 0.2101], ["Si", 0.8333, 0.1667, 0.2101], ["C", 0.1667, 0.6667, 0.2233], ["C", 0.3333, 0.0, 0.2233], ["C", 0.1667, 0.1667, 0.2233], ["C", 0.3333, 0.5, 0.2233], ["C", 0.5, 0.8333, 0.2233], ["C", 0.5, 0.3333, 0.2233], ["C", 0.6667, 0.6667, 0.2233], ["C", 0.8333, 0.0, 0.2233], ["C", 0.6667, 0.1667, 0.2233], ["C", 0.8333, 0.5, 0.2233], ["C", 0.0, 0.8333, 0.2233], ["C", 0.0, 0.3333, 0.2233], ["H", 0.1667, 0.6667, 0.2456], ["H", 0.3333, 0.0, 0.2456], ["H", 0.1667, 0.1667, 0.2456], ["H", 0.3333, 0.5, 0.2456], ["H", 0.5, 0.8333, 0.2456], ["H", 0.5, 0.3333, 0.2456], ["H", 0.6667, 0.6667, 0.2456], ["H", 0.8333, 0.0, 0.2456], ["H", 0.6667, 0.1667, 0.2456], ["H", 0.8333, 0.5, 0.2456], ["H", 0.0, 0.8333, 0.2456], ["H", 0.0, 0.3333, 0.2456], ["N", 0.4375, 0.9871, 0.7546], ["O", 0.1635, 0.3361, 0.9657], ["Zn", 0.4632, 0.827, 0.7398], ["N", 0.5987, 0.6805, 0.9057], ["Mg", 0.5017, 0.3404, 0.6274], ["O", 0.441, 0.8274, 0.6981], ["O", 0.2927, 0.5919, 0.8181], ["Mg", 0.2768, 0.8347, 0.6797], ["Zn", 0.6587, 0.6729, 0.7683], ["O", 0.7039, 0.8478, 0.8042], ["O", 0.6648, 0.8383, 0.966], ["O", 0.5517, 0.2107, 0.8662], ["Mg", 0.9062, 0.646, 0.7296], ["O", 0.0843, 0.1702, 0.906], ["O", 0.8814, 0.8404, 0.6538], ["Mg", 0.2468, 0.301, 0.6818], ["Mg", 0.3646, 0.2148, 0.8711], ["Zn", 0.6632, 0.6538, 0.6269], ["Zn", 0.8072, 0.3421, 0.6972], ["Zn", 0.3047, 0.7659, 0.8405], ["Zn", 0.1715, 0.6833, 0.6237], ["Mg", 0.5182, 0.7415, 0.8207], ["Mg", 0.7303, 0.9952, 0.8682], ["O", 0.9015, 0.3433, 0.6592], ["Zn", 0.9946, 0.8239, 0.9464], ["Zn", 0.9854, 0.2636, 0.8925], ["Mg", 0.5126, 0.3214, 0.9444], ["O", 0.5024, 0.4977, 0.6062], ["Mg", 0.0625, 0.5192, 0.676], ["Mg", 0.6459, 0.6707, 0.9467], ["Zn", 0.6041, 0.1554, 0.7379], ["Mg", 0.7672, 0.4103, 0.7846], ["Zn", 0.0779, 0.4815, 0.8104], ["O", 0.4991, 0.9897, 0.965], ["O", 0.7666, 0.5503, 0.8629], ["Zn", 0.8616, 0.8683, 0.826], ["O", 0.5071, 0.4916, 0.965], ["Zn", 0.1172, 0.6033, 0.7512], ["O", 0.9852, 0.8152, 0.9061], ["Zn", 0.83, 0.927, 0.7262], ["Mg", 0.3955, 0.1244, 0.6834], ["Zn", 0.2893, 0.4657, 0.8537], ["N", 0.7348, 0.1935, 0.7703], ["Mg", 0.8348, 0.3668, 0.9457], ["Zn", 0.9808, 0.8162, 0.7778], ["Mg", 0.6769, 0.0052, 0.9473], ["O", 0.3579, 0.3426, 0.8419], ["N", 0.1695, 0.8456, 0.6071], ["N", 0.9793, 0.4793, 0.7185], ["Zn", 0.5828, 0.3977, 0.687], ["Mg", 0.9444, 0.6347, 0.8403], ["Zn", 0.0801, 0.1507, 0.7409], ["Mg", 0.3559, 0.0032, 0.6208], ["Mg", 0.154, 0.1764, 0.9445], ["O", 0.3638, 0.9655, 0.8191], ["Mg", 0.1614, 0.1608, 0.6261], ["N", 0.2373, 0.4862, 0.6757], ["N", 0.3321, 0.6656, 0.6097], ["O", 0.3341, 0.167, 0.6068], ["O", 0.8752, 0.7892, 0.7092], ["O", 0.8217, 0.6738, 0.9649], ["O", 0.959, 0.9893, 0.764], ["O", 0.8545, 0.9125, 0.8652], ["Zn", 0.5106, 0.8063, 0.6275], ["Mg", 0.3252, 0.8309, 0.9476], ["Zn", 0.1624, 0.8223, 0.891], ["O", 0.0089, 0.0007, 0.9646], ["N", 0.914, 0.1407, 0.7184], ["O", 0.7329, 0.0446, 0.656], ["O", 0.2952, 0.7651, 0.9088], ["N", 0.6021, 0.222, 0.7004], ["Mg", 0.7676, 0.9985, 0.7748], ["O", 0.6793, 0.8322, 0.6049], ["Mg", 0.9875, 0.3303, 0.6235], ["O", 0.0341, 0.4339, 0.9141], ["O", 0.5733, 0.7152, 0.6565], ["Zn", 0.636, 0.4236, 0.8896], ["Zn", 0.2613, 0.9349, 0.7371], ["O", 0.3977, 0.2809, 0.6633], ["Mg", 0.5135, 0.0968, 0.7914], ["O", 0.4343, 0.3325, 0.9055], ["N", 0.9985, 0.814, 0.8173], ["O", 0.426, 0.0025, 0.6575], ["Zn", 0.9008, 0.2848, 0.745], ["Mg", 0.7853, 0.7243, 0.8853], ["Mg", 0.0275, 0.9362, 0.6837], ["O", 0.0801, 0.1301, 0.6648], ["O", 0.5953, 0.2951, 0.8085], ["N", 0.6581, 0.311, 0.6095], ["O", 0.8267, 0.1808, 0.9648], ["O", 0.8295, 0.6579, 0.6052], ["O", 0.9936, 0.5016, 0.6064], ["Mg", 0.1517, 0.4932, 0.948], ["Mg", 0.7284, 0.6957, 0.6793], ["O", 0.1632, 0.833, 0.9653], ["Zn", 0.831, 0.9685, 0.6324], ["O", 0.9996, 0.9956, 0.606], ["O", 0.3288, 0.1784, 0.9639], ["Zn", 0.8124, 0.4784, 0.6282], ["O", 0.5493, 0.5446, 0.7053], ["Mg", 0.733, 0.3313, 0.8431], ["O", 0.6933, 0.3372, 0.9174], ["Zn", 0.1827, 0.9453, 0.8303], ["Zn", 0.4712, 0.3779, 0.8087], ["O", 0.1243, 0.6778, 0.8603], ["O", 0.2171, 0.9674, 0.6992], ["O", 0.7954, 0.5985, 0.7652], ["O", 0.1027, 0.7001, 0.6602], ["O", 0.2506, 0.306, 0.7246], ["O", 0.2161, 0.0097, 0.8699], ["Zn", 0.4285, 0.5056, 0.899], ["O", 0.6484, 0.9961, 0.9073], ["Mg", 0.6776, 0.1471, 0.6271], ["O", 0.3195, 0.6626, 0.9655], ["O", 0.6658, 0.3343, 0.9683], ["O", 0.3072, 0.6186, 0.7412], ["Zn", 0.6703, 0.1789, 0.8968], ["O", 0.8227, 0.2126, 0.8665], ["O", 0.0889, 0.4245, 0.7727], ["O", 0.9981, 0.5046, 0.9673], ["Zn", 0.4475, 0.4503, 0.739], ["Mg", 0.4924, 0.7969, 0.8961], ["Zn", 0.2854, 0.4986, 0.6348], ["Mg", 0.4407, 0.646, 0.6881], ["N", 0.4724, 0.4979, 0.7785], ["O", 0.5168, 0.9903, 0.605], ["Mg", 0.9902, 0.815, 0.6249], ["Mg", 0.0381, 0.9991, 0.8858], ["Zn", 0.4899, 0.0249, 0.8521], ["Zn", 0.9174, 0.1659, 0.6783], ["Zn", 0.1764, 0.5649, 0.8877], ["O", 0.838, 0.159, 0.605], ["O", 0.8989, 0.461, 0.8182], ["O", 0.0895, 0.7673, 0.7506], ["N", 0.5108, 0.8566, 0.8541], ["Mg", 0.1745, 0.4451, 0.7185], ["N", 0.167, 0.3347, 0.6098], ["Mg", 0.5827, 0.0122, 0.6822], ["O", 0.6501, 0.8313, 0.7481], ["O", 0.7037, 0.5218, 0.6564], ["Zn", 0.3031, 0.5156, 0.7773]]}, "definitions": "The barrier for holes is the channel's valence edge less the insulator's, and that for electrons is the insulator's conduction edge less the channel's. By our own rule, the glass's valence edge passes over one filled level for every 20 anions, which in oxides usually puts it 0.2 to 0.7 eV under the highest, and with nitrogen can put it further. Its conduction edge passes over up to as many empty levels that are spread over fewer than ten atoms.", "notes_on_the_results": {"why_null": "On GaN, this method put the conduction edge about 3 eV too low for MgO, and 1.5 eV too high for an oxide of Al and Ti, so it gives no barrier for electrons for insulators like those. Most of this design's stacks have no gap, so charge can cross their interfaces and pin the line-up. The mean barriers are left null, as are those of each stack with no gap."}, "run_times": ["r²SCAN and HSE06 on the channel's crystal (8 atoms): 8 s on 16 vCPUs (Intel Xeon).", "melt, quench and vibrations of the glass with PET-MAD, 6 runs (141 atoms): 3,472 to 3,669 s each on 4 vCPUs (AMD EPYC).", "r²SCAN relaxation of the glass in the DFT code, 6 runs (141 atoms): 331 to 997 s each on 16 vCPUs (AMD EPYC, Intel Xeon).", "levels of the glass in the DFT code, once with HSE06 and twice with dielectric-dependent PBE0, 6 runs (141 atoms): 510 to 981 s each on 16 vCPUs (AMD EPYC, Intel Xeon).", "melt and quench of the insulator on the channel with PET-MAD, 10 runs (309 atoms): 770 to 2,402 s each on 16 vCPUs (AMD EPYC, Intel Xeon).", "r²SCAN relaxation of the stack in the DFT code, 10 runs (405 atoms): 262 to 805 s each on 16 vCPUs (AMD EPYC, Intel Xeon)."]}